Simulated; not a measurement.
{"formula": "HfFe4Ga", "space_group": "F-43m", "property": "orbital make-up of the electronic states", "method": {"name": "r²SCAN, with Löwdin's projections of the states", "program": "our DFT code", "known_error": "In our tests on 61 crystals, our DFT code and VASP agreed within 0.05 eV on a centre and 1 point on a share nine times in ten, but another choice of orbitals often changes a share by 10 to 60% of itself, and typically moves a centre by 0.1 eV, or by 0.3 for an early metal's d and 0.7 for a metal's p."}, "notes": ["Our DFT code projects the states on free atoms' orbitals, made orthogonal by Löwdin's method, and our own script averages over energy, so counts and shares are approximate.", "A shell's centre is the mean energy of the middle 80% of its filled states, over all its element's atoms, and its marks are the means around their 10% and 90% points. Its count includes its share of the bonds, so a formally empty shell has one too.", "Energies are from the Fermi level, and states are counted down to −12 eV, or −17 for Hf 5d, Ga 4s and Ga 4p. A shell may have gaps between its marks, so its centre is a mean and needn't be a level. Weight in a distant band can pull a mark far out, and the centre too.", "Densities of states are of both spins, and are converged to about 5%, except beside narrow peaks and in dips. Those at the Fermi level are averaged over about 0.1 eV, so beside a steep edge they take in its tail.", "The rest of the states lies in shells that aren't named, such as most elements' outer s, or in no orbital, as between the atoms. Most metals' empty p shells aren't projected on, so their neighbours' counts and shares take in part of that weight.", "These states are calculated without spin–orbit coupling, which would split Hf 5d.", "The remaining notes are on the crystal's structure and ground state.", "r²SCAN puts the magnetic metals Cr, Fe and Co too low in energy beside many of their compounds, so one that has been made can seem unstable, most of all where that element is among its competing phases.", "r²SCAN can give a metal moments that are too large, or that the real one lacks, and can choose the wrong order."], "structure": {"cell": {"a": 6.869}, "sites": [["Hf", "4a", 0, 0, 0], ["Fe", "16e", 0.6253, 0.6253, 0.6253], ["Ga", "4c", 0.25, 0.25, 0.25]], "relaxed_in": "r²SCAN", "starting_structure": "a calculated one from the Alexandria database"}, "values": {"filled_shells": {"Hf 5d": {"electrons_per_atom": 3.3, "centre_eV": -2.5, "lower_mark_eV": -5.5, "upper_mark_eV": -0.5}, "Fe 3d": {"electrons_per_atom": 6.8, "centre_eV": -2.34, "lower_mark_eV": -4.2, "upper_mark_eV": -0.7}, "Ga 4s": {"electrons_per_atom": 1.2, "centre_eV": -7.23, "lower_mark_eV": -8.8, "upper_mark_eV": -2.7}, "Ga 4p": {"electrons_per_atom": 2.6, "centre_eV": -3.57, "lower_mark_eV": -5.9, "upper_mark_eV": -0.9}}, "states_at_the_fermi_level_per_eV_per_atom": 0.87, "mean_states_per_eV_per_atom_in_ranges_from_the_fermi_level": {"−1.5 to 0 eV": 1.19, "−0.3 to 0 eV": 1.14, "0 to 0.3 eV": 0.58, "0 to 1.5 eV": 0.55}, "shares_at_the_fermi_level_percent": {"Fe 3d": 67, "Hf 5d": 14, "Ga 4p": 5, "Ga 4s": 1, "the rest": 13}, "states_at_the_fermi_level_per_eV_per_atom_of_its_element": {"Hf 5d": 0.73, "Fe 3d": 0.88, "Ga 4s": 0.034, "Ga 4p": 0.27}}, "ground_state": {"method": "r²SCAN", "program": "our DFT code", "energy_above_hull_meV_per_atom": 88, "magnetic_order": "ferrimagnetic"}, "notes_on_the_results": {"notes": ["Within 1.5 eV of the Fermi level the density of states, per eV and atom and averaged over about 0.1 eV, is highest (2.23) at −1.35 eV. It stays above half of that from −1.63 to −0.88 eV, which reaches beyond those 1.5 eV. Within 1.5 eV of the Fermi level it is lowest (0.30) at +0.95 eV."]}, "run_times": {"this_property": ["Our DFT code, r²SCAN single point with density of states (6 atoms, 9×9×9 k-mesh, 17×17×17 k-mesh for the density of states, spin-polarised): 82 s on 4 vCPUs (AMD EPYC)."]}}